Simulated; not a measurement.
{"subject": "2H-MoTe₂ with Re on 4.17% of the Mo sites (5.4×10²⁰ cm⁻³)", "series": ["Dopants on 4.17% of the Mo sites of 2H-MoTe₂ (5.4×10²⁰ cm⁻³)", "Re on Mo in 2H-MoTe₂"], "host": {"name": "2H-MoTe₂", "space_group": "P6_3/mmc", "conventional_vectors_ang": {"a": [3.542, 0.0, 0.0], "b": [-1.771, 3.068, 0.0], "c": [0.0, 0.0, 14.181]}, "about": "Its lattice was relaxed beforehand in our DFT code, with r²SCAN+rVV10. It's the bulk layered crystal, and not a monolayer. Where the cell has several layers, only one holds a dopant.", "conduction_edge_at": "0.58 of the way from Γ to K", "valence_edge_at": "Γ"}, "cell": {"about": "One neutral dopant in a periodic cell with the undoped lattice, so the dopants form an ordered array, all of them substitutional, with no pairs, clusters or compensating defects. It doesn't show whether so much can be dissolved, or how much of it would be active in a real sample. In particular, one neutral dopant can't form a negative DX centre by taking another's electron.", "formula": "Mo23Te48Re", "nearest_dopants_apart_ang": 12.3, "vectors_ang": [[0.0, 12.271, 0.0], [-10.627, 6.135, 0.0], [0.0, 0.0, 14.181]]}, "structure": {"method": "r²SCAN+rVV10 in VASP 6.6.1 (our patched build), on a k-mesh of 3×3×3, through Γ, with our own optimiser. PBEsol first relaxed 6 starts with no symmetry in a cell of 72 atoms: the dopant on its site, with its neighbours moved out or in, with a bond broken in either of two ways, and shaken. r²SCAN+rVV10 then relaxed the lowest few there, each with the symmetry that it nearly had, and the best once more with no symmetry and a bond stretched. A form with less symmetry is taken only if it's lower by about 0.03 eV. In r²SCAN+rVV10, a dopant whose valence differs from the replaced atom's began with a moment, and unless one is given lost it, or was lower without it. A hybrid's own relaxation, which wasn't run, might trap a carrier that this leaves free.", "site": "Mo site, beside 6 Te", "point_group": "mm2", "keeps_the_site's_symmetry": false, "dopant's_move_ang": 0.21, "bonds_ang": ["Te 2.656", "Te 2.656", "Te 2.716", "Te 2.716", "Te 2.716", "Te 2.716"], "moment_bohr_magnetons": 1.0, "the_replaced_atom's_bonds_ang": ["Te 2.722", "Te 2.722", "Te 2.722", "Te 2.722", "Te 2.722", "Te 2.722"], "atoms_near_the_dopant_ang": ["Re 0.000 0.000 0.000", "Te 0.000 1.912 1.843", "Te 0.000 1.912 -1.843", "Te -1.710 -1.222 1.720", "Te -1.710 -1.222 -1.720", "Te 1.710 -1.222 1.720", "Te 1.710 -1.222 -1.720", "Mo -1.749 2.873 0.000", "Mo 1.749 2.873 0.000", "Mo 3.548 -0.188 0.000", "Mo -3.548 -0.188 0.000", "Mo -1.777 -3.366 0.000", "Mo 1.777 -3.366 0.000"], "other_forms": [{"energy_over_it_eV": 0.1, "site": "Mo site, beside 6 Te", "point_group": "-6m2", "keeps_the_site's_symmetry": true, "dopant's_move_ang": 0.0, "bonds_ang": ["Te 2.693", "Te 2.693", "Te 2.693", "Te 2.693", "Te 2.693", "Te 2.693"], "moment_bohr_magnetons": 0.43}], "notes": ["Another site or form lies close, and the other methods might prefer it."]}, "lattice_strain": {"method": "r²SCAN+rVV10 in VASP 6.6.1 (our patched build): the doped cell's stress, less the undoped cell's and corrected for the plane waves' cutoff and the forces left on its atoms, over the host's stiffness. This is the strain that would free the cell, to first order, averaged over the dopant's orientations. It includes the free carriers' own effect. The bands below are at the undoped lattice, and the gap's further change is the undoped host's under this strain, in r²SCAN+rVV10.", "known_error": "Against measured lattices, for 17 dopants in Si, Ge, diamond, GaAs, GaSb and two oxides, the median error in the strain over the dopants' density was 0.25 Å³, or 9%, with every sign right, which passed our check. In those oxides, Nb's in SrTiO₃ was 1% too large, and Sn's in In₂O₃ 37% too small. It has no layered host.", "mean_linear_strain_percent": 0.013, "by_axis_percent": {"across c": 0.057, "along c": -0.075}, "linear_strain_over_the_dopants'_density_ang3": 0.24, "gap's_further_change_eV": -0.005}, "bands": {"method": "Each method is a self-consistent run in VASP 6.6.1 (our patched build) on the structure above, with a Gaussian smearing of 0.08 eV and no spin–orbit coupling. Our own script unfolds its orbitals by projecting them on the host's Bloch states. A doped cell's band edge is where most of the weight of the host's edge state has gone, so the dopant's own states may lie in the gap beyond it. Where the dopant splits degenerate states, an edge or valley is the mean of those that fold onto one k-point of the cell. Changes are from the same cell with no dopant, and an edge's own shift is against the mean potential at the cores of the host's atoms beyond the dopant's neighbours. A share on an atom is that of the weight within all the atoms' spheres. Carriers count as free where over half of their orbital (or 35%, if that gives a whole number of them) lies on the host's few states nearest the edge, or nearly all on its nearest dozen, and the edge itself holds some. Two filled orbitals that share one such state evenly count as one. The plane waves reach 330 eV, with the PAW files Mo_sv, Re_pv and Te_GW. The array folds host states near the conduction edge onto each other, and the dopant's self-consistent potential mixes them. The scattering potential is the root-mean-square matrix element between those that first become nearly level, about 0.02 eV from the edge and 0.59 Å⁻¹ apart, times the cell's volume. Where a second band is nearly level at the same wavevector, the mean includes the element with it too, which may be zero by symmetry. In the Born approximation the rate of scattering between them goes as its square. It isn't a mobility, and says nothing of scattering between other states. It's left out where the dopant mixes them strongly with further levels. Levels are from the doped cell's valence edge, and their ranges are over the k-points that were run. The dopant's own are the states with over a quarter of their weight on it, within the energies that were looked at.", "known_error": "Which of a dopant's carriers are bound, and its own levels, weren't checked against measurements, and one dopant in a cell can't be a mixture of charge states. Mo on 6.25% of In₂O₃'s In sites has no free electrons here in HSE06, though measured Mo-doped films have 2 to 5×10²⁰ cm⁻³. In our tests on F in ZnO and Al in Si, a cutoff of 620 eV with finer grids moved the meta-GGAs' change of gap, Fermi level and mass by at most 1%. For Al in 54 atoms of Si, a finer k-mesh moved HSE06's by 3%, 1% and under 1%. The array's shape matters. For 147 dopants in two shapes of cell, scaled to one concentration, r²SCAN's change of gap differed by a median of 0.012 eV (28% of it), and for one in ten by over 0.04 eV, or more than its own size. ", "r²SCAN, a meta-GGA": {"k_mesh": "3×3×3, through Γ", "spin": "It was started with a moment, and the array's moments are all parallel. An edge's level is the two spins' mean.", "outcome": "It gives no free carriers.", "moment_bohr_magnetons": {"cell": 1.0, "in_the_dopant's_sphere": 0.49, "in_its_neighbours'": 0.01}, "undoped_gap_eV": 0.878, "gap_change_eV": 0.005, "conduction_edge": {"shift_eV": -0.018, "weight_kept_percent": 89, "on_the_dopant_percent": 5.5, "minority_spin_over_majority_eV": 0.012}, "valence_edge": {"shift_eV": -0.023, "weight_kept_percent": 98, "on_the_dopant_percent": 4.2, "minority_spin_over_majority_eV": 0.034}, "gap_between_the_cell's_filled_and_empty_bands_at_the_k_points_run_eV": 0.294, "next_valleys": [{"band": "conduction", "at": "K", "from_the_edge_when_undoped_eV": 0.139, "change_eV": -0.029}, {"band": "valence", "at": "K", "from_the_edge_when_undoped_eV": 0.071, "change_eV": -0.012}], "conduction_band_at_the_level_that_one_electron_for_each_dopant_would_reach": {"slope_over_the_undoped_band's": 1.0, "at_each_pair_of_k_points": [0.98, 1.03], "with_only_the_seven_nearest_put_down_to_the_array": 0.99, "with_the_array's_own_slowing": 0.91, "weight_kept_percent": 86, "on_the_dopant_percent": 6.7, "mostly_in_its_shell": "d", "on_the_replaced_atom_when_undoped_percent": 3.1}, "scattering_potential_for_electrons_eV_ang3": 30.0, "impurity_bands_in_the_gap": [{"spin": "majority", "mean_eV": 0.51, "range_eV": [0.35, 0.58], "filled_percent": 100, "on_the_dopant_percent": 26, "on_its_neighbours_percent": 11, "can_hold_electrons": 1}], "energies_looked_at_eV": [-1.2, 1.8], "notes": ["The cell's own gap is narrower than that between these edges, since other states lie between them."]}, "TASK, a meta-GGA made for band gaps": {"k_mesh": "3×3×3, through Γ", "spin": "It was started with a moment, and the array's moments are all parallel. An edge's level is the two spins' mean.", "outcome": "It gives no free carriers.", "moment_bohr_magnetons": {"cell": 1.0, "in_the_dopant's_sphere": 0.62, "in_its_neighbours'": -0.06}, "undoped_gap_eV": 1.085, "gap_change_eV": -0.004, "conduction_edge": {"shift_eV": -0.028, "weight_kept_percent": 82, "on_the_dopant_percent": 5.8, "split_in_the_minority_spin_between": [{"shift_eV": -0.019, "weight_percent": 79}, {"shift_eV": 0.059, "weight_percent": 18}], "minority_spin_over_majority_eV": 0.024}, "valence_edge": {"shift_eV": -0.024, "weight_kept_percent": 97, "on_the_dopant_percent": 3.9, "minority_spin_over_majority_eV": 0.036}, "gap_between_the_cell's_filled_and_empty_bands_at_the_k_points_run_eV": 0.373, "next_valleys": [{"band": "conduction", "at": "K", "from_the_edge_when_undoped_eV": 0.027, "change_eV": -0.018}, {"band": "valence", "at": "K", "from_the_edge_when_undoped_eV": 0.038, "change_eV": -0.012}], "impurity_bands_in_the_gap": [{"spin": "majority", "mean_eV": 0.57, "range_eV": [0.41, 0.65], "filled_percent": 100, "on_the_dopant_percent": 26, "on_its_neighbours_percent": 10, "can_hold_electrons": 1}], "energies_looked_at_eV": [-1.1, 2.0], "notes": ["The cell's own gap is narrower than that between these edges, since other states lie between them."]}, "LAK, a meta-GGA made for gaps and bonding": {"k_mesh": "3×3×3, through Γ", "spin": "It was started with a moment, and the array's moments are all parallel. An edge's level is the two spins' mean.", "outcome": "It gives no free carriers.", "moment_bohr_magnetons": {"cell": 1.0, "in_the_dopant's_sphere": 0.73, "in_its_neighbours'": -0.06}, "undoped_gap_eV": 0.942, "gap_change_eV": 0.012, "conduction_edge": {"shift_eV": -0.016, "weight_kept_percent": 89, "on_the_dopant_percent": 3.5, "minority_spin_over_majority_eV": 0.019}, "valence_edge": {"shift_eV": -0.028, "weight_kept_percent": 95, "on_the_dopant_percent": 3.5, "minority_spin_over_majority_eV": 0.042}, "gap_between_the_cell's_filled_and_empty_bands_at_the_k_points_run_eV": 0.47, "next_valleys": [{"band": "conduction", "at": "K", "from_the_edge_when_undoped_eV": 0.172, "change_eV": -0.033}, {"band": "valence", "at": "K", "from_the_edge_when_undoped_eV": 0.025, "change_eV": -0.015}], "conduction_band_at_the_level_that_one_electron_for_each_dopant_would_reach": {"slope_over_the_undoped_band's": 0.98, "at_each_pair_of_k_points": [0.98, 0.98], "with_only_the_seven_nearest_put_down_to_the_array": 0.97, "with_the_array's_own_slowing": 0.92, "weight_kept_percent": 87, "on_the_dopant_percent": 4.6, "mostly_in_its_shell": "d", "on_the_replaced_atom_when_undoped_percent": 3.1}, "scattering_potential_for_electrons_eV_ang3": 30.0, "impurity_bands_in_the_gap": [{"spin": "majority", "mean_eV": 0.4, "range_eV": [0.25, 0.47], "filled_percent": 100, "on_the_dopant_percent": 22, "on_its_neighbours_percent": 10, "can_hold_electrons": 1}], "energies_looked_at_eV": [-1.1, 1.8], "notes": ["The cell's own gap is narrower than that between these edges, since other states lie between them."]}, "no_result": {"HSE06": "It wasn't run in this cell."}, "agreement": "The methods agree on the number of free carriers. At the undoped lattice the gap changes by no more than 0.01 eV in r²SCAN and TASK, and widens in LAK."}, "run_times": ["PBEsol relaxation of a doped cell in VASP, 8 runs (72 atoms): 581 to 2,420 s each on 16 vCPUs (AMD EPYC, Intel Xeon).", "r²SCAN+rVV10 relaxation of a doped cell in VASP, 4 runs (72 atoms): 1,689 to 5,459 s each on 32 vCPUs (AMD EPYC, Intel Xeon).", "r²SCAN bands of the doped cell in VASP (72 atoms): 2,159 s on 32 vCPUs (AMD EPYC).", "r²SCAN bands of the undoped cell in VASP (72 atoms): 851 s on 32 vCPUs (AMD EPYC).", "TASK bands of the doped cell in VASP (72 atoms): 2,092 s on 32 vCPUs (AMD EPYC).", "TASK bands of the undoped cell in VASP (72 atoms): 773 s on 32 vCPUs (AMD EPYC).", "LAK bands of the doped cell in VASP (72 atoms): 2,150 s on 32 vCPUs (AMD EPYC).", "LAK bands of the undoped cell in VASP (72 atoms): 603 s on 32 vCPUs (AMD EPYC).", "r²SCAN+rVV10 stress of the doped cell in VASP (72 atoms): 3,511 s on 32 vCPUs (Intel Xeon).", "r²SCAN+rVV10 stress of the undoped cell in VASP (72 atoms): 2,081 s on 32 vCPUs (Intel Xeon)."]}